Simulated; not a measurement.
{"formula": "SrSc4Al5", "space_group": "P4/mmm", "property": "optical response and colour of a metal", "method": {"name": "r²SCAN", "program": "dft", "known_error": "In our tests on 21 metals, its reflectance near 633 nm missed the measured one by 4 percentage points in the median, but by 19 to 28 in copper, TiN and AuAl₂, and in an earlier test by 38 in VN."}, "notes": ["The spectrum is that of independent particles, without local fields or spin–orbit coupling. The free electrons' damping isn't calculated, but taken as 0.1 eV. The transitions between bands are smeared by 0.1 eV, and their lifetimes, which would smooth peaks and dips, are left out.", "A reflectance is a flat surface's at normal incidence, and the colour is that of its mirror reflection in daylight. They and ε are means over polarisations. The film is free-standing and has that mean ε, and the sunlight is AM1.5G. The sphere is far smaller than the wavelength, and a value for a range is a mean over photon energy.", "The lowest plasmon is taken as the first energy at which ε₁ rises through zero with an ε₂ under 2, or under 5 if that zero is sharp. The strongest peak of energy loss can lie far higher. Over 8 eV ε₁ often grazes zero, so the plasmon can be many eV wide, and another zero could have counted. Its energy hasn't been tested against measurement."], "values": {"unscreened_plasma_energy_of_free_electrons_eV": 3.12, "least_unscreened_plasma_energy_over_polarisations_eV": 1.09, "polarisation_of_plasmon_and_onset": "across c", "lowest_plasmon_eV": 13.53, "interband_onset_eV": null, "reflectance_percent": {"450 nm": 58, "550 nm": 60, "633 nm": 57, "650 nm": 58}, "permittivity_at_633_nm": {"ε1": -0.4, "ε2": 25}, "interband_ε2": {"0.5 eV": 30, "0.75 eV": 24, "1 eV": 27, "1.25 eV": 26, "1.5 eV": 35, "2 eV": 25, "3 eV": 11, "5 eV": 5.8}, "plasmonic_quality_−ε1/ε2_at_633_nm": 0.02, "colour_CIELAB": {"L*": 81, "a*": -2, "b*": 2, "C*": 2}, "sunlight_absorbed_by_an_opaque_piece_percent": 43, "daylight_through_a_10_nm_film_percent": 19, "width_of_hyperbolic_range_eV": 0.17, "absorption_of_a_small_sphere_in_water_um2_per_um3": {"400 to 700 nm": 16, "700 to 1350 nm": 3.8}, "mean_interband_ε2_from_800_to_2500_nm": 28}, "structure": {"cell": {"a": 3.462, "c": 17.575}, "sites": [["Sr", "1a", 0, 0, 0], ["Sc", "2g", 0, 0, 0.2213], ["Sc", "2g", 0, 0, 0.4073], ["Al", "1d", 0.5, 0.5, 0.5], ["Al", "2h", 0.5, 0.5, 0.1319], ["Al", "2h", 0.5, 0.5, 0.3143]], "relaxed_in": "r²SCAN", "starting_structure": "a guess, made by putting other elements into a known structure and scaling its cell"}, "ground_state": {"method": "r²SCAN", "program": "dft", "energy_above_hull_meV_per_atom": 65, "magnetic_order": "none"}, "notes_on_the_results": {"notes": ["The free electrons' plasma energy is 3.12 eV (3.7 across c and 1.1 along c). The plasmon is given for light polarised across c, where the crystal conducts best. That polarisation's ε₁ first rises through zero at 0.66 eV, but with an ε₂ of 19 that is too damped to count as a plasmon. The lowest zero that is sharp, or has little loss, is the plasmon at 13.53 eV.", "Up to 8 eV, the mean ε₂ of the transitions between bands has local peaks of 35 at 0.6 eV, 36 at 1.6 eV and 8.1 at 5.9 eV. For light polarised across c, the ε₂ of the transitions between bands is already over 1 at 0.3 eV, the lowest energy that is looked at, so no onset is given. A clear window, in which it stays under 1 just above the plasmon, is looked for only where the plasmon lies under 5 eV.", "At 633 nm, by axis, ε is −0.70 + 24i across c and 0.18 + 25i along c.", "Between 0.5 and 5 eV, a small sphere of it in water absorbs with its most prominent peak at 4.76 eV, where its cross-section for each volume is 83 μm² per μm³ and ε is −1.8 + 5.3i. The sphere's plasmon needs ε₁ near −3.5 and a small ε₂.", "From 0.3 eV, the lowest energy that is looked at, to 0.47 eV the crystal is hyperbolic: ε₁ is negative for one polarisation and positive for another, and in both larger in size than ε₂. The loss matters least at 0.40 eV, where ε is −54 + 25i across c and 64 + 47i along c. Its upper end is set by the positive ε₁, and just beyond it ε is 65 + 68i along c."]}, "run_times": {"this_property": ["r²SCAN single point with independent-particle optics (10 atoms, 324 k-points, 162-point k-mesh for the optics, 124 bands, k·p interpolation between the k-points): 62 s on 4 vCPUs (AMD EPYC)."]}}